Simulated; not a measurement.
{"formula": "SrCrF6", "space_group": "C2/m", "property": "phonon spectrum", "method": {"name": "harmonic phonons by finite displacements in r²SCAN+U", "program": "Our DFT code for the forces and phonopy 4.13 for the interpolation, with our own scripts for the force constants and sums", "known_error": "In our tests of r²SCAN, 11 of 136 crystals with a measured structure had an imaginary mode, and in 7 crystals whose lowest mode was at 20i to 73i cm⁻¹, VASP's lay within 9 cm⁻¹ of it."}, "notes": ["The force constants are from frozen waves at 9 distinct wavevectors, on a superlattice that is at least 12 Å across.", "The LO–TO splitting is from Born charges and ε∞ found by perturbation theory in our DFT code with PBEsol+U, on the crystal as relaxed in PBEsol+U, with a U of 2.8 eV on Cr, so the longitudinal modes and the highest frequency are less sure than the rest.", "The optical frequencies at Γ are without the shift of the longitudinal modes.", "The zone's boundary is listed only where a wave doubles the cell.", "The dispersion's lines are in the reciprocal axes of the conventional cell, and run from Γ up to the wave that doubles the primitive cell. A point with * is interpolated, which is least sure for the lowest branches, and can make a real mode imaginary. At ζ = 0 the longitudinal modes have their shift for that direction.", "A negative frequency is an imaginary one.", "Wavevectors q are in the reciprocal axes of the conventional cell.", "The remaining notes are on the crystal's structure and ground state.", "In our tests on five chlorides and bromides, the gap in r²SCAN with a U was up to 1.5 eV too narrow. We have tested no fluoride, whose gap may be several eV too narrow.", "r²SCAN+U can choose the wrong magnetic order, or give one to a crystal that really has none.", "With a U, an order of the d orbitals can distort a crystal far more than it really does."], "caution": "Some of these results are doubtful; see the notes after them.", "values": {"has_imaginary_modes": true, "most_imaginary_frequency_cm-1": -39, "most_imaginary_at": "Γ", "highest_frequency_cm-1": 720, "optical_frequencies_at_gamma_cm-1": [-39, 99, 108, 124, 130, 145, 217, 243, 254, 287, 295, 297, 301, 326, 350, 474, 498, 563, 601, 605, 633], "highest_longitudinal_frequency_at_gamma_cm-1": 706, "frequencies_at_zone_boundary_cm-1": {"q = (0, 0, 1/2)": [61, 72, 94, 101, 108, 116, 117, 153, 155, 200, 215, 258, 275, 301, 319, 320, 321, 366, 462, 485, 565, 617, 619, 720], "q = (1, 0, 0)": [63, 68, 78, 79, 100, 131, 138, 147, 148, 171, 209, 250, 263, 292, 311, 322, 339, 363, 458, 514, 555, 615, 647, 678], "q = (1/2, 1/2, 0)": [68, 76, 84, 97, 106, 108, 126, 145, 148, 200, 231, 251, 287, 297, 298, 319, 328, 362, 451, 484, 594, 602, 621, 711], "q = (1/2, 1/2, 1/2)": [71, 71, 78, 86, 98, 122, 137, 152, 161, 173, 220, 242, 267, 295, 299, 332, 335, 368, 447, 534, 576, 616, 635, 666], "q = (1, 0, 1/2)": [71, 78, 88, 95, 105, 121, 128, 137, 143, 198, 202, 230, 275, 278, 319, 321, 321, 385, 513, 538, 567, 600, 620, 631]}, "dispersion_cm-1": {"(ζ, 0, 0)": {"ζ = 0": [-39, 0, 0, 0, 99, 109, 130, 145, 196, 218, 243, 254, 287, 295, 297, 301, 326, 352, 474, 498, 585, 605, 633, 686], "ζ = 1/4*": [21, 32, 41, 71, 103, 104, 124, 137, 185, 222, 242, 247, 290, 291, 297, 310, 324, 356, 462, 490, 592, 618, 629, 687], "ζ = 1/2*": [56, 73, 77, 92, 99, 122, 125, 125, 153, 222, 222, 248, 283, 297, 299, 322, 323, 363, 453, 475, 595, 622, 645, 680], "ζ = 3/4*": [65, 82, 82, 88, 106, 120, 125, 140, 142, 194, 215, 248, 271, 294, 308, 321, 335, 365, 463, 477, 583, 617, 659, 669], "ζ = 1": [63, 68, 78, 79, 100, 131, 138, 147, 148, 171, 209, 250, 263, 292, 311, 322, 339, 363, 458, 514, 555, 615, 647, 678]}, "(0, ζ, 0)": {"ζ = 0": [-39, 0, 0, 0, 108, 124, 130, 145, 165, 217, 243, 255, 287, 295, 301, 305, 326, 350, 474, 498, 563, 601, 633, 700], "ζ = 1/4*": [16, 29, 40, 55, 101, 125, 133, 139, 160, 216, 240, 246, 281, 298, 304, 306, 332, 352, 479, 488, 563, 609, 629, 699], "ζ = 1/2*": [38, 49, 85, 98, 98, 121, 121, 138, 151, 213, 214, 246, 271, 303, 305, 312, 338, 357, 470, 491, 561, 622, 626, 693], "ζ = 3/4*": [54, 62, 80, 92, 109, 124, 133, 140, 147, 184, 211, 249, 265, 296, 310, 319, 340, 361, 460, 507, 557, 617, 641, 684], "ζ = 1": [63, 68, 78, 79, 100, 131, 138, 147, 148, 171, 209, 250, 263, 292, 311, 322, 339, 363, 458, 514, 555, 615, 647, 678]}, "(0, 0, ζ)": {"ζ = 0": [-39, 0, 0, 0, 99, 117, 130, 145, 185, 217, 243, 254, 295, 297, 298, 301, 326, 353, 474, 498, 566, 605, 633, 701], "ζ = 1/8*": [-14, 19, 32, 45, 95, 114, 130, 143, 184, 216, 245, 247, 290, 295, 304, 307, 325, 355, 473, 495, 566, 609, 630, 705], "ζ = 1/4*": [31, 61, 63, 86, 87, 109, 127, 135, 181, 215, 229, 251, 283, 296, 311, 315, 323, 360, 469, 489, 565, 615, 625, 712], "ζ = 3/8*": [50, 77, 83, 97, 103, 120, 120, 130, 172, 210, 215, 256, 277, 299, 317, 318, 322, 364, 464, 485, 565, 618, 620, 718], "ζ = 1/2": [61, 72, 94, 101, 108, 116, 117, 153, 155, 200, 215, 258, 275, 301, 319, 320, 321, 366, 462, 485, 565, 617, 619, 720]}}, "density_of_states": {"bin_width_cm-1": 40, "percent_of_modes": [1, 8, 15, 13, 3, 7, 7, 10, 8, 4, 0, 4, 4, 1, 4, 8, 3, 2], "percent_imaginary": 0.1}, "mean_frequency_cm-1": null, "zero_point_energy_meV_per_atom": null, "vibrational_entropy_J_per_K_mol_atoms": null, "isochoric_heat_capacity_J_per_K_mol_atoms": null}, "structure": {"cell": {"a": 6.209, "b": 7.19, "c": 4.6, "beta": 103.1}, "sites": [["Sr", "2a", 0, 0, 0], ["Cr", "2d", 0, 0.5, 0.5], ["F", "4i", 0.219, 0, 0.5764], ["F", "8j", 0.1013, 0.3251, 0.7798]], "relaxed_in": "r²SCAN+U (U = 1 eV on Cr)", "starting_structure": "a measured one from the Crystallography Open Database"}, "ground_state": {"method": "r²SCAN+U", "program": "our DFT code", "energy_above_hull_meV_per_atom": 0, "magnetic_order": "ferromagnetic", "kind_of_order_is_decided_in_this_method": false}, "notes_on_the_results": {"notes": ["There are imaginary modes at 1 of the 9 wavevectors that were calculated. The lowest calculated mode is 39i cm⁻¹ at Γ. It has 100% of its kinetic energy on F. F moves furthest. So the crystal would distort at 0 K, unless zero-point motion prevents it. Heat can make such a structure stable, which harmonic phonons can't show.", "The sums over the modes don't count as values, since they need every mode to be real. With every imaginary mode taken as a real one of the same size, the sums over the zone give a mean frequency of 290 cm⁻¹, a zero-point energy of 54.0 meV per atom, and at 298 K an entropy of 25.3 and a heat capacity of 20.5 J/(K·mol of atoms). The lowest gap in the spectrum runs from 340 to 350 cm⁻¹.", "The forces are those of its calculated ferromagnetic order at 0 K.", "Its d or f orbitals are ordered, and how its modes split depends on which of their states the search found.", "The remaining notes are on the crystal's structure and ground state.", "The crystal's relaxation began in space group R-3m with 8 atoms in the primitive cell, and didn't keep that symmetry.", "The magnetic order is undecided, since the lowest states are too close to rank with confidence.", "The gap depends on the order: in r²SCAN+U and on the same k-points, another state, with opposed spins and no net moment, has a gap that is 0.14 eV wider."]}, "run_times": {"this_property": ["Our DFT code, r²SCAN+U single point, 96 runs (spin-polarised): from 15 s (8 atoms, 576 k-points) to 4.3 min (32 atoms, 144 k-points) on 16 vCPUs (AMD EPYC), summing to 2.3 h.", "Our DFT code, PBEsol+U single point, 5 runs (8 atoms, spin-polarised): from 7 s (96 k-points) to 15 s (384 k-points) on 4 vCPUs (AMD EPYC), summing to 48 s.", "Our DFT code, PBEsol+U search for the lowest filling of the orbitals, 2 runs (8 atoms, 24 k-points, spin-polarised, light settings): 4 to 18 s each on 4 vCPUs (AMD EPYC).", "Our DFT code, PBEsol+U relaxation, 2 runs (8 atoms, spin-polarised): 8 s (192 k-points, 8 steps) and 9 s (384 k-points, 2 steps) on 16 vCPUs (AMD EPYC).", "Our DFT code, PBEsol+U single point with band energies (8 atoms, 384 k-points, bands at 352 k-points, spin-polarised): 15 s on 16 vCPUs (AMD EPYC).", "Our DFT code, PBEsol+U single point with band energies (8 atoms, 384 k-points, bands at 5 k-points, spin-polarised): 14 s on 4 vCPUs (AMD EPYC).", "Our DFT code, PBEsol+U DFPT permittivity and Born charges with their ground state (8 atoms, 250 k-points, 360-point k-mesh for the field's response in a reduced basis, 504-point k-mesh for the sum of the electric susceptibility, spin-polarised): 90 s on 16 vCPUs (AMD EPYC).", "phonopy, phonon spectrum and thermal properties from given force constants (8 atoms): 2 s on 4 vCPUs (AMD EPYC).", "phonopy, phonon density of states from given force constants (8 atoms): 2 s on 4 vCPUs (AMD EPYC).", "phonopy, phonon dispersion from given force constants (8 atoms): 1 s on 4 vCPUs (AMD EPYC).", "Together these used 38 vCPU-hours."]}}